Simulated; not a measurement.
{"step": "CH3CH(CH3)N* → CH3C(CH3)N* + H*", "face": "NiAl(110)", "about": "Part of a network of reactions for the thermal atomic layer deposition of NiAl on itself. The slab was cut from the crystal at rev-vdW-DF2's lattice (a = 2.881 Å), and is 6.2 Å thick, with its lowest 50% of atoms held and Al and Ni outermost. In rev-vdW-DF2 it had the lowest surface energy of 8 endings of 5 low-index faces that aren't polar, each in its smallest cell, at chemical potentials midway between those of the film's equilibria with its two neighbouring solids. In rev-vdW-DF2's tests of this slab with Cl, CO and an adatom, a finer k-mesh than the energies' moved an energy of adsorption by up to 0.02 eV (1.2%), a wider cell (where the site was the same) by 0.01 eV (1.1%), and more held layers by 0.04 eV (2.9%), where the percentages are of those energies' mean size.", "method": "Plane-wave PAW DFT in our DFT code. rev-vdW-DF2 made the structures and vibrations, from starts that learned potentials proposed, and r²SCAN+rVV10, optB88-vdW and RPBE are single points on those structures. optB88-vdW is close kin to rev-vdW-DF2, so their agreement shows little, and RPBE has no dispersion, so it binds large fragments too weakly. A star marks what is adsorbed. Each fragment is alone in its cell on a clean face, where a film that grows is crowded and rough. Energies are electronic, with no zero-point energy unless they say so. The slab is Al32Ni32, with its lowest 32 atoms held, in a cell of 0.94 nm² by 22.5 Å, with a dipole correction. Its k-mesh is 2×2 shifted for structures and 3×3 for energies, which are extrapolated from a Gaussian smearing of 0.2 eV. Each energy had a search for lower electronic states. rev-vdW-DF2's also tested for a magnet, and the other methods have spin only where it found one. Wavenumbers are with the slab held still, so by the reduced mass the stretch of a bond to one of its atoms is too low, by up to about half where that atom is much the lighter. Reactants and products are each at their lowest found, and apart, from runs that aren't among those timed here. Atoms count as bonded within 1.22 times the sum of their covalent radii plus 0.1 Å, and hollows of different stacking aren't told apart.", "search": "The learned potential PET-MAD began 18 scans and 40 guesses with the bonds half made, and refined the lowest, which it also tried at 24 other places. Another learned potential climbed from 32 copies of the lowest tops. DFT tried 2 of the lowest paths, and a lower one may exist. Moves between sites and conformers are taken to be faster than the step. One calculator jumped between all these structures, which is the likely cause of any warning on its trajectory's energy.", "known_errors": ["Against 15 barriers of small molecules on Ru, Rh, Ir and NiAl, derived from measurements (three are those of functionals that match molecular beams, one of them RPBE), the mean absolute error was 0.41 eV (46% of the mean size) in rev-vdW-DF2, 0.50 (55%) in r²SCAN+rVV10, 0.35 (39%) in optB88-vdW and 0.16 (18%) in RPBE. On average rev-vdW-DF2 put the 7 from the gas 0.56 eV (77%) too low, the 5 splittings on the surface 0.29 eV (31%) too low and the 3 recombinations 0.28 eV (22%) too high. In rev-vdW-DF2, 29 differences between them of over 0.2 eV (0.87 on average) were 58% off, and 86% had the right sign. So rev-vdW-DF2 missed our pass mark (0.2 eV and 25%, with differences under 50% off and 85% right in sign). RPBE met it. Trends between faces are barely tested. No measured case had a halogen, a precursor or a large ligand, or was on Mo or a silicide.", "A random 162 steps were searched again on PET-MAD alone, about three times as hard and from another seed. In rev-vdW-DF2 its top was over 0.1 eV lower (about 14% of a typical barrier) in 24, and that much higher in 11. Only 10 of the lower ones were converged saddles that lead to the products, and those were at most 0.5 eV lower.", "As a test of the program alone, VASP made r²SCAN+rVV10 single points on the same structures for 1099 steps of smaller fragments without spin. Its barriers differed from our DFT code's by a mean 0.004 eV (0.6% of their mean size), and by at most 0.03."], "outcome": "The top is a saddle that was converged on DFT's forces, with a negative curvature along its mode. DFT relaxations from its two sides gave the structures before and after it. Those could stop at 0.05 eV/Å, so either may be a shelf and no true minimum.", "top_above_the_reactants_eV": {"rev-vdW-DF2": 0.84, "r²SCAN+rVV10": 0.79, "optB88-vdW": 0.92, "RPBE": 1.0, "range": "0.21 eV, 24% of their mean size (0.13 eV without RPBE)"}, "reaction_energy_eV": {"rev-vdW-DF2": 0.27, "r²SCAN+rVV10": 0.15, "optB88-vdW": 0.37, "RPBE": 0.43, "range": "0.28 eV, 92% of their mean size (0.22 eV without RPBE)", "signs": "agree"}, "rates": {"about": "By transition-state theory, at kT/h over the highest in free energy of the top and the two sides, with no tunnelling, diffusion or count of equivalent paths. Where two fragments meet, a constant is per site, and is to be multiplied by both coverages. The adsorbate's atoms vibrate harmonically on a rigid slab, with imaginary modes and those under 50 cm⁻¹ raised to that, which understates the entropy of what is loosely bound.", "°C": [200, 300, 400], "forward": {"rev-vdW-DF2_zero_point_change_to_the_top_eV": -0.17, "rev-vdW-DF2_prefactor_over_the_top_at_300_°C_per_s": "3.6e+12", "log10_rate_constant_per_s": {"rev-vdW-DF2": [5.4, 6.7, 7.7], "r²SCAN+rVV10": [5.9, 7.1, 8.0], "optB88-vdW": [4.5, 6.0, 7.0], "RPBE": [3.7, 5.3, 6.4], "range": [2.2, 1.8, 1.6], "range_without_RPBE": [1.4, 1.1, 1.0]}}, "backward": {"rev-vdW-DF2_zero_point_change_to_the_top_eV": 0.0, "rev-vdW-DF2_prefactor_over_the_top_at_300_°C_per_s": "4.2e+12", "log10_rate_constant_per_s": {"rev-vdW-DF2": [6.5, 7.6, 8.4], "r²SCAN+rVV10": [5.7, 7.0, 7.8], "optB88-vdW": [6.6, 7.7, 8.5], "RPBE": [6.5, 7.6, 8.4], "range": [0.9, 0.7, 0.7], "range_without_RPBE": [0.9, 0.7, 0.7]}}}, "in_rev-vdW-DF2": {"apart": {"CH3CH(CH3)N*": "N to 2 Al and 1 Ni", "CH3C(CH3)N*": "C to 1 Ni; N to 2 Al and 1 Ni", "H*": "H to 1 Al and 2 Ni"}, "along_the_path": {"before": {"eV_against_the_top_on_the_structures_mesh": -0.82, "parting_C5–H6_Å": 1.11, "bonded": "N to 2 Al and 1 Ni"}, "top": {"eV_against_the_top_on_the_structures_mesh": 0.0, "parting_C5–H6_Å": 1.63, "bonded": "C to 1 Ni; H to 1 Ni; N to 2 Al and 1 Ni"}, "after": {"eV_against_the_top_on_the_structures_mesh": -0.25, "parting_C5–H6_Å": 2.49, "bonded": "C to 1 Ni; H to 2 Al and 1 Ni; N to 2 Al and 1 Ni"}}, "at_the_top": {"bonds_to_the_slab_Å": {"C5–Ni(s)": [2.19], "H6–Ni(s)": [1.55], "N11–Al(s)": [1.92, 1.92], "N11–Ni(s)": [2.02]}, "own_bonds_Å": {"C1–C5": 1.51, "C5–C7": 1.51, "C5–N11": 1.39}, "bader_charge_e": -1.33, "bader_charges_e": {"C1": 0.02, "C5": 0.38, "C7": 0.02, "N11": -1.68}, "work_function_eV": {"clean": 4.89, "with_it": 4.06}, "d_band_centre_of_the_bonded_atoms_when_clean_eV": -1.53, "largest_move_of_a_slab_atom_Å": 0.4, "wavenumbers_cm-1": "780i 90 120 122 224 233 256 283 377 426 514 533 610 813 911 972 1024 1059 1192 1267 1341 1356 1408 1415 1426 1434 1747 2903 2905 2967 2968 3010 3015", "structure_Å": "C1 0.00 0.00 2.96; H2 0.53 0.72 2.31; H3 -0.66 0.57 3.64; H4 0.74 -0.53 3.57; C5 -0.85 -0.96 2.15; H6 0.38 -1.81 1.49; C7 -1.46 -2.08 2.96; H8 -2.22 -1.65 3.64; H9 -1.96 -2.82 2.31; H10 -0.71 -2.60 3.57; N11 -1.63 -0.41 1.14; Ni(s) -0.21 -1.42 0.12; Al(s) -2.94 -1.25 0.02; Al(s) -1.27 1.11 0.02"}}, "run_times": ["a search for a fragment's poses with the learned potential PET-MAD (75 atoms): 316 s on 16 vCPUs (AMD EPYC).", "a search for a step's saddles with the learned potential PET-MAD (75 atoms): 1,007 s on 16 vCPUs (AMD EPYC).", "rev-vdW-DF2 search for a saddle and its ends in our DFT code, with the learned potential PET-MAD choosing the steps (75 atoms): 411 s on 16 vCPUs (AMD EPYC).", "rev-vdW-DF2 relaxation of a slab in our DFT code (64 atoms): 23 s on 16 vCPUs (AMD EPYC).", "rev-vdW-DF2 single point on a slab in our DFT code, with a search for lower electronic states, 3 runs (64 to 75 atoms): 11 to 227 s each on 16 vCPUs (AMD EPYC).", "r²SCAN+rVV10 single point on a slab in our DFT code, with a search for lower electronic states, 2 runs (64 to 75 atoms): 71 to 80 s each on 16 vCPUs (AMD EPYC).", "optB88-vdW single point on a slab in our DFT code, with a search for lower electronic states, 2 runs (64 to 75 atoms): 18 to 33 s each on 16 vCPUs (AMD EPYC).", "RPBE single point on a slab in our DFT code, with a search for lower electronic states, 2 runs (64 to 75 atoms): 17 to 28 s each on 16 vCPUs (AMD EPYC).", "searches for saddles and their ends with a learned potential, and not DFT (75 atoms): 10 s on one shared H100.", "rev-vdW-DF2 force constants of an adsorbate by finite differences in our DFT code, 2 runs (75 atoms): 316 to 381 s each on 16 vCPUs (AMD EPYC)."]}